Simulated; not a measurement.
{"material": "amorphous Si₀.₆La₀.₄O₁.₈ on monolayer MoS₂", "family": "amorphous insulators on monolayer channels", "design": {"channel": "MoS2", "host": "Si", "guest": "La", "share": 0.4, "nitrogen": 0}, "what": "one periodic stack of amorphous Si₀.₆La₀.₄O₁.₈ and monolayer MoS₂, with two interfaces", "formula": "La16Mo12H8O76S24Si24", "method": "A stack is periodic, with one perfect trigonal prismatic sheet of 12 formula units between the two faces of a film of the insulator. The film was melted and quenched alone by the learned potential PET-MAD, with every mass set to 25 u, and four hydrogens on each face, which extra anions balance (two H₂O in an oxide). Restraints kept it within 21 Å, the anions apart, and each hydrogen on an anion near its face. That potential, with D3's dispersion, laid the sheet on the film and set the stack's height. Then r²SCAN+rVV10 relaxed its atoms for up to about eight steps at Γ, and r²SCAN at one other k-point lined up the sheet and the film's middle by the potentials at their atoms. The insulator's edges are medians over 6 cells of the glass alone, which PET-MAD quenched and r²SCAN relaxed. They are from PBE0 with 1/ε∞ of exact exchange, in one snapshot of PET-MAD's zero-point and 300 K vibrations. The sheet is cut from the 2H crystal, as r²SCAN+rVV10 relaxes that. Its edges are the free sheet's in HSE06, each moved as spin–orbit coupling moves r²SCAN's. The code is our DFT code, but for the crystal, the spin–orbit shifts and the glass's ε∞, which are VASP's.", "check_against_measurements": {"summary": "This method failed its check, against 20 barriers for holes by photoemission on MoS₂ and WS₂ of one or more layers. A change of insulator was 1.31 eV off (root mean square), where 0.5 was allowed and predicting no change gives 1.28. The values were 1.0 eV off, and the worst, one each of TiO₂ and ZnO, 2.5 eV. Three changes of channel on silica were 0.95 eV off, against 0.57. Six conduction edges by internal photoemission were from 0.4 eV too low to 1.4 eV too high. These figures are from before hydrogen was tethered to the anions in the melt. The channel's gap, which the barrier for electrons subtracts, is unchecked, as are the density, the permittivity and the bonds.", "properties": {}}, "caveats": ["The barriers rest on the dipoles of the film's faces, which the potential and the assumed amount of hydrogen set, and the standard errors leave that out. The potential feels no long-range field, and nothing keeps a film unpolarised. So a stack's barriers are for the film's middle, between faces whose own can differ by 2 eV. An insulator that is grown on a sheet may meet it quite differently, and its screening of the sheet's gap isn't included.", "A stack has a gap if r²SCAN gives it over 0.3 eV at its one k-point. The others are averaged in, and the mean is unsound if they are the majority.", "By our own rule, a cell is partly crystallised if its cations' strongest Bragg peak is over half a perfect crystal's. Glassy ones have 0.15 to 0.4 of it, and some lie between.", "The hybrid's gaps of these glasses can miss those of real films by about 2 eV either way. Silica's is 9.9 eV against a measured 8.9 (Afanas'ev and Stesmans, 2000).", "The quick quench leaves defects in some films, such as molecules of water, or silicon with under four anions."], "against_photoemission": "This very pair wasn't compared. In the check's SiO₂ on monolayer MoS₂, the insulator's conduction edge over the channel's valence edge is 1.41 eV above one group's measured value. In the check's SiO₂ on multilayer MoS₂, the insulator's conduction edge over the channel's valence edge is 0.97 eV above one group's measured value. This design may miss by another amount.", "this_stack": {"electron_barrier_ev": 2.565, "hole_barrier_ev": 2.7, "r2scan_gap_at_one_k_point_ev": 2.117}, "mean_of_all_stacks": {"electron_barrier_ev": 3.335, "hole_barrier_ev": 1.93, "percent_with_a_gap": 100.0}, "partly_crystallised": false, "strongest_bragg_peak_of_the_cations": 0.199, "closest_pair_across_without_hydrogen": {"atoms": "S–O", "angstrom": 3.12}, "hydrogens_on_no_anion": 0, "oxygens_with_two_or_more_hydrogens": 2, "silicons_with_under_four_anions": 0, "quench_ps": 15.3, "structure_from_learned_potential": {"lattice_angstrom": [[11.0, 0.0, 0.0], [-5.5, 9.526, 0.0], [0.0, 0.0, 26.742]], "sites_fractional": [["Mo", 0.1668, 0.677, 0.0512], ["S", 0.8338, 0.3438, 0.9933], ["S", 0.8336, 0.3442, 0.1097], ["Mo", 0.3343, 0.0113, 0.0511], ["S", 1.0, 0.6774, 0.9934], ["S", 0.0, 0.6776, 0.1095], ["Mo", 0.1658, 0.1764, 0.0517], ["S", 0.8342, 0.8444, 0.9932], ["S", 0.834, 0.8445, 0.1095], ["Mo", 0.3339, 0.5126, 0.0514], ["S", 0.0002, 0.1776, 0.9935], ["S", 0.9995, 0.1774, 0.1097], ["Mo", 0.5014, 0.8438, 0.0512], ["S", 0.1668, 0.5105, 0.9933], ["S", 0.1669, 0.5113, 0.1096], ["Mo", 0.5013, 0.3434, 0.0515], ["S", 0.1669, 0.0108, 0.9933], ["S", 0.1671, 0.0104, 0.1095], ["Mo", 0.6672, 0.6771, 0.0514], ["S", 0.333, 0.3442, 0.9943], ["S", 0.3337, 0.3458, 0.1088], ["Mo", 0.8336, 0.0106, 0.0514], ["S", 0.5007, 0.6773, 0.9931], ["S", 0.501, 0.678, 0.1096], ["Mo", 0.6674, 0.177, 0.0515], ["S", 0.3343, 0.8442, 0.9931], ["S", 0.3347, 0.8451, 0.1086], ["Mo", 0.8336, 0.5101, 0.0515], ["S", 0.5013, 0.1769, 0.9932], ["S", 0.5011, 0.1768, 0.1095], ["Mo", 0.0004, 0.8441, 0.0514], ["S", 0.6675, 0.5102, 0.9933], ["S", 0.6675, 0.5106, 0.1095], ["Mo", 0.0001, 0.3441, 0.0515], ["S", 0.6675, 0.0108, 0.9933], ["S", 0.6672, 0.0105, 0.1095], ["La", 0.5471, 0.9893, 0.7518], ["O", 0.826, 0.5486, 0.5019], ["O", 0.4377, 0.8822, 0.457], ["Si", 0.1856, 0.5451, 0.4731], ["Si", 0.7782, 0.8278, 0.6495], ["O", 0.6617, 0.7953, 0.2968], ["O", 0.696, 0.2391, 0.5142], ["O", 0.3244, 0.9676, 0.3199], ["O", 0.9894, 0.7947, 0.461], ["O", 0.7302, 0.7897, 0.7074], ["O", 0.704, 0.6661, 0.2175], ["Si", 0.5339, 0.5849, 0.5947], ["O", 0.531, 0.4739, 0.4439], ["O", 0.1483, 0.9445, 0.6085], ["O", 0.3692, 0.0035, 0.6816], ["La", 0.4941, 0.3178, 0.5038], ["O", 0.5268, 0.286, 0.6906], ["O", 0.4054, 0.724, 0.7346], ["O", 0.9287, 0.6527, 0.7421], ["O", 0.8382, 0.6007, 0.2847], ["Si", 0.1961, 0.9145, 0.3588], ["Si", 0.9859, 0.6762, 0.4963], ["O", 0.5581, 0.5179, 0.2821], ["O", 0.1775, 0.3056, 0.5828], ["Si", 0.8157, 0.0549, 0.4045], ["Si", 0.4019, 0.0069, 0.4536], ["O", 0.7549, 0.0932, 0.4545], ["O", 0.1678, 0.6979, 0.6904], ["O", 0.707, 0.5977, 0.3771], ["O", 0.1967, 0.4995, 0.4177], ["O", 0.2455, 0.4032, 0.6764], ["La", 0.7242, 0.6887, 0.4651], ["O", 0.5448, 0.1495, 0.4349], ["La", 0.3893, 0.0047, 0.5933], ["O", 0.2391, 0.1356, 0.7015], ["La", 0.7741, 0.0021, 0.5438], ["O", 0.4867, 0.8876, 0.554], ["Si", 0.2403, 0.672, 0.7398], ["Si", 0.7105, 0.2186, 0.4546], ["O", 0.0911, 0.475, 0.6179], ["La", 0.5325, 0.3232, 0.8159], ["Si", 0.998, 0.8407, 0.5834], ["La", 0.4689, 0.5453, 0.7218], ["O", 0.6488, 0.0538, 0.6742], ["Si", 0.02, 0.2205, 0.3313], ["O", 0.4652, 0.3247, 0.3623], ["O", 0.412, 0.1159, 0.7674], ["O", 0.5105, 0.2562, 0.5925], ["O", 0.8414, 0.9946, 0.6397], ["O", 0.3532, 0.0502, 0.5048], ["La", 0.4798, 0.2191, 0.293], ["O", 0.2425, 0.791, 0.7807], ["O", 0.3697, 0.2358, 0.2124], ["La", 0.8932, 0.511, 0.356], ["O", 0.9102, 0.2755, 0.3131], ["O", 0.063, 0.758, 0.3525], ["O", 0.8989, 0.785, 0.6368], ["Si", 0.138, 0.279, 0.5237], ["O", 0.6118, 0.8057, 0.4946], ["O", 0.7149, 0.0542, 0.3599], ["O", 0.0879, 0.6171, 0.4779], ["O", 0.4329, 0.5493, 0.3699], ["O", 0.3513, 0.3695, 0.7729], ["O", 0.9226, 0.2343, 0.6947], ["O", 0.7363, 0.9653, 0.7774], ["Si", 0.2712, 0.5127, 0.3621], ["O", 0.5602, 0.4945, 0.639], ["Si", 0.3872, 0.1436, 0.7103], ["O", 0.2689, 0.6383, 0.3339], ["O", 0.6978, 0.294, 0.3332], ["O", 0.1762, 0.3578, 0.3353], ["O", 0.6522, 0.5211, 0.7585], ["O", 0.8235, 0.1928, 0.6002], ["O", 0.9055, 0.8775, 0.5471], ["Si", 0.4649, 0.8011, 0.5027], ["O", 0.029, 0.7235, 0.5558], ["Si", 0.5349, 0.4819, 0.3819], ["O", 0.9785, 0.1763, 0.3924], ["O", 0.2703, 0.9542, 0.4161], ["O", 0.2562, 0.267, 0.4923], ["Si", 0.808, 0.1249, 0.6557], ["O", 0.334, 0.6422, 0.5004], ["La", 0.4524, 0.8356, 0.2973], ["O", 0.6741, 0.2074, 0.7979], ["Si", 0.8052, 0.6265, 0.7805], ["O", 0.8298, 0.9167, 0.413], ["O", 0.9782, 0.9854, 0.7414], ["O", 0.6449, 0.7486, 0.612], ["La", 0.8848, 0.8429, 0.3218], ["O", 0.7637, 0.4242, 0.6341], ["O", 0.811, 0.5449, 0.8322], ["La", 0.1274, 0.2456, 0.7405], ["O", 0.8112, 0.7717, 0.7979], ["O", 0.1183, 0.008, 0.3635], ["Si", 0.217, 0.4386, 0.6205], ["O", 0.9948, 0.1377, 0.5102], ["Si", 0.736, 0.1755, 0.317], ["O", 0.4725, 0.3175, 0.8917], ["O", 0.378, 0.5636, 0.6033], ["O", 0.6189, 0.0824, 0.2765], ["O", 0.644, 0.3793, 0.2279], ["O", 0.4546, 0.6789, 0.2358], ["La", 0.8887, 0.4066, 0.5594], ["O", 0.1033, 0.4051, 0.5084], ["La", 0.1062, 0.8781, 0.7011], ["O", 0.2905, 0.7834, 0.2238], ["Si", 0.8173, 0.8892, 0.7589], ["O", 0.5692, 0.5437, 0.5425], ["La", 0.0952, 0.0409, 0.4462], ["O", 0.8216, 0.3543, 0.4262], ["Si", 0.5839, 0.6682, 0.2561], ["La", 0.9581, 0.4719, 0.6956], ["Si", 0.6989, 0.5316, 0.2498], ["O", 0.1367, 0.5094, 0.7549], ["Si", 0.596, 0.3637, 0.6375], ["O", 0.9809, 0.0826, 0.3006], ["H", 0.2607, 0.8261, 0.199], ["H", 0.308, 0.2678, 0.2004], ["H", 0.3231, 0.7267, 0.2067], ["H", 0.4664, 0.3063, 0.2023], ["H", 0.1793, 0.7515, 0.8085], ["H", 0.4291, 0.327, 0.9214], ["H", 0.8301, 0.5953, 0.8633], ["H", 0.7558, 0.2232, 0.8162]]}, "structure_after_r2scan": {"lattice_angstrom": [[11.0, 0.0, 0.0], [-5.5, 9.526, 0.0], [0.0, 0.0, 26.742]], "sites_fractional": [["Mo", 0.1863, 0.7106, 0.0518], ["S", 0.8534, 0.3768, 0.9937], ["S", 0.8535, 0.3775, 0.1107], ["Mo", 0.3537, 0.045, 0.0518], ["S", 0.0197, 0.7105, 0.9935], ["S", 0.0198, 0.7107, 0.1103], ["Mo", 0.1862, 0.2104, 0.0522], ["S", 0.8533, 0.8774, 0.9936], ["S", 0.8532, 0.8766, 0.1105], ["Mo", 0.3539, 0.5456, 0.0519], ["S", 0.0199, 0.2106, 0.9939], ["S", 0.0199, 0.2106, 0.1107], ["Mo", 0.5209, 0.8775, 0.0519], ["S", 0.1864, 0.5441, 0.9935], ["S", 0.1871, 0.5448, 0.1105], ["Mo", 0.5207, 0.377, 0.052], ["S", 0.1868, 0.0447, 0.9935], ["S", 0.1864, 0.0437, 0.1104], ["Mo", 0.6868, 0.7102, 0.0519], ["S", 0.353, 0.3777, 0.9943], ["S", 0.3538, 0.3791, 0.11], ["Mo", 0.8534, 0.0438, 0.0522], ["S", 0.5206, 0.7112, 0.9934], ["S", 0.521, 0.7112, 0.1104], ["Mo", 0.6869, 0.2105, 0.0524], ["S", 0.3537, 0.8778, 0.9936], ["S", 0.3537, 0.8783, 0.1097], ["Mo", 0.8532, 0.5436, 0.0519], ["S", 0.5212, 0.2105, 0.9938], ["S", 0.5204, 0.2104, 0.1105], ["Mo", 0.0201, 0.8775, 0.0519], ["S", 0.6867, 0.5434, 0.9933], ["S", 0.6869, 0.5435, 0.1101], ["Mo", 0.0202, 0.3775, 0.0522], ["S", 0.6873, 0.0443, 0.9937], ["S", 0.6869, 0.0435, 0.1107], ["La", 0.5429, 0.9837, 0.75], ["O", 0.8188, 0.5374, 0.5008], ["O", 0.4292, 0.8706, 0.456], ["Si", 0.1798, 0.5337, 0.4734], ["Si", 0.771, 0.8173, 0.6498], ["O", 0.6512, 0.7824, 0.2971], ["O", 0.6968, 0.2333, 0.514], ["O", 0.3176, 0.9578, 0.3184], ["O", 0.9857, 0.7855, 0.4614], ["O", 0.722, 0.7805, 0.7077], ["O", 0.6998, 0.6597, 0.2177], ["Si", 0.5271, 0.5757, 0.5949], ["O", 0.5292, 0.4597, 0.4432], ["O", 0.1386, 0.931, 0.6085], ["O", 0.3635, 0.9954, 0.6817], ["La", 0.491, 0.3086, 0.5053], ["O", 0.5182, 0.278, 0.6921], ["O", 0.3986, 0.715, 0.7346], ["O", 0.9199, 0.6434, 0.7434], ["O", 0.8329, 0.5901, 0.2835], ["Si", 0.1908, 0.905, 0.3582], ["Si", 0.979, 0.6645, 0.4961], ["O", 0.5529, 0.5054, 0.2809], ["O", 0.1728, 0.2957, 0.5833], ["Si", 0.8095, 0.0443, 0.4039], ["Si", 0.3977, 0.9983, 0.4532], ["O", 0.7505, 0.0834, 0.4542], ["O", 0.1586, 0.6873, 0.6913], ["O", 0.7018, 0.5881, 0.3761], ["O", 0.1913, 0.4874, 0.4179], ["O", 0.2375, 0.392, 0.6772], ["La", 0.7182, 0.6782, 0.4644], ["O", 0.5417, 0.1412, 0.4356], ["La", 0.3796, 0.9913, 0.5933], ["O", 0.2301, 0.124, 0.703], ["La", 0.7687, 0.9921, 0.5438], ["O", 0.4808, 0.8791, 0.553], ["Si", 0.2336, 0.6638, 0.7404], ["Si", 0.7084, 0.2105, 0.4546], ["O", 0.0849, 0.4652, 0.6186], ["La", 0.5252, 0.315, 0.8146], ["Si", 0.9877, 0.8261, 0.5838], ["La", 0.4618, 0.5375, 0.721], ["O", 0.6443, 0.042, 0.6726], ["Si", 0.0143, 0.2098, 0.3308], ["O", 0.4626, 0.3137, 0.3603], ["O", 0.4046, 0.1057, 0.7682], ["O", 0.5057, 0.2458, 0.5937], ["O", 0.8385, 0.9846, 0.6397], ["O", 0.3469, 0.0402, 0.5044], ["La", 0.4745, 0.2082, 0.2912], ["O", 0.2361, 0.7863, 0.7795], ["O", 0.3652, 0.2401, 0.2108], ["La", 0.8892, 0.5, 0.3545], ["O", 0.9036, 0.2629, 0.3117], ["O", 0.0586, 0.7479, 0.3523], ["O", 0.889, 0.7705, 0.6373], ["Si", 0.1332, 0.2682, 0.5242], ["O", 0.6066, 0.7971, 0.4936], ["O", 0.7081, 0.044, 0.3593], ["O", 0.0825, 0.6063, 0.4783], ["O", 0.4269, 0.5353, 0.3705], ["O", 0.3471, 0.3613, 0.773], ["O", 0.9169, 0.2239, 0.6951], ["O", 0.727, 0.9561, 0.7779], ["Si", 0.2664, 0.5018, 0.3625], ["O", 0.5551, 0.4855, 0.6391], ["Si", 0.3791, 0.1336, 0.7111], ["O", 0.2668, 0.6293, 0.3347], ["O", 0.6924, 0.284, 0.331], ["O", 0.1698, 0.3486, 0.3345], ["O", 0.6438, 0.514, 0.7591], ["O", 0.8225, 0.1839, 0.5998], ["O", 0.8949, 0.8622, 0.5472], ["Si", 0.4592, 0.7914, 0.5019], ["O", 0.0182, 0.7078, 0.5564], ["Si", 0.5308, 0.4697, 0.3813], ["O", 0.9721, 0.1663, 0.3916], ["O", 0.2683, 0.9495, 0.4148], ["O", 0.2524, 0.2573, 0.4926], ["Si", 0.8047, 0.1149, 0.6552], ["O", 0.3286, 0.6318, 0.5005], ["La", 0.4447, 0.8247, 0.2957], ["O", 0.6823, 0.2181, 0.7878], ["Si", 0.7964, 0.6188, 0.7815], ["O", 0.8232, 0.9058, 0.412], ["O", 0.9696, 0.9766, 0.7415], ["O", 0.6372, 0.7398, 0.6123], ["La", 0.8784, 0.8318, 0.3215], ["O", 0.7575, 0.4132, 0.6363], ["O", 0.796, 0.5345, 0.8334], ["La", 0.1208, 0.2357, 0.7424], ["O", 0.8041, 0.7647, 0.7986], ["O", 0.1114, 0.997, 0.3629], ["Si", 0.2104, 0.4281, 0.6211], ["O", 0.9907, 0.1259, 0.5104], ["Si", 0.7298, 0.1642, 0.3159], ["O", 0.4501, 0.2963, 0.8903], ["O", 0.3715, 0.5545, 0.6046], ["O", 0.6125, 0.0712, 0.2752], ["O", 0.6394, 0.3728, 0.224], ["O", 0.4453, 0.6618, 0.2351], ["La", 0.8855, 0.4003, 0.5614], ["O", 0.098, 0.3942, 0.5088], ["La", 0.0972, 0.8672, 0.7021], ["O", 0.271, 0.7528, 0.2229], ["Si", 0.8086, 0.8806, 0.7591], ["O", 0.5616, 0.5344, 0.5425], ["La", 0.0924, 0.0322, 0.4463], ["O", 0.818, 0.3434, 0.4242], ["Si", 0.5768, 0.6559, 0.256], ["La", 0.9486, 0.4594, 0.6984], ["Si", 0.6948, 0.5231, 0.2483], ["O", 0.1313, 0.5013, 0.7564], ["Si", 0.5897, 0.354, 0.6388], ["O", 0.9765, 0.0721, 0.3], ["H", 0.269, 0.8045, 0.1941], ["H", 0.3153, 0.2911, 0.2087], ["H", 0.3077, 0.6927, 0.2113], ["H", 0.4658, 0.3087, 0.2034], ["H", 0.2002, 0.7593, 0.8128], ["H", 0.4105, 0.3221, 0.9175], ["H", 0.8362, 0.5857, 0.8637], ["H", 0.762, 0.2308, 0.8069]]}, "definitions": "The barrier for holes is the channel's valence edge less the insulator's, and that for electrons is the insulator's conduction edge less the channel's. By our own rule, the glass's valence edge passes over one filled level for every 20 anions, which in oxides usually puts it 0.2 to 0.7 eV under the highest, and with nitrogen can put it further. Its conduction edge passes over up to as many empty levels that are spread over fewer than ten atoms.", "run_times": ["r²SCAN and HSE06 on the channel in our DFT code, 2 runs (3 to 12 atoms): 8 to 30 s each on 16 vCPUs (AMD EPYC, Intel Xeon).", "melt, quench and vibrations of the glass with PET-MAD, 6 runs (112 atoms): 1,949 to 2,708 s each on 4 vCPUs (AMD EPYC).", "r²SCAN relaxation of the glass in our DFT code, 6 runs (112 atoms): 209 to 543 s each on 16 vCPUs (AMD EPYC).", "levels of the glass in our DFT code, once with HSE06 and twice with dielectric-dependent PBE0, 6 runs (112 atoms): 307 to 638 s each on 16 vCPUs (AMD EPYC).", "melt and quench of the film with PET-MAD, 16 runs (124 atoms): 899 to 2,274 s each on 4 vCPUs (AMD EPYC, Intel Xeon).", "relaxation of the sheet on the film with PET-MAD and D3, 16 runs (160 atoms): 466 to 1,308 s each on 4 vCPUs (AMD EPYC).", "r²SCAN+rVV10 relaxation of the stack in our DFT code, 16 runs (160 atoms): 60 to 204 s each on 16 vCPUs (AMD EPYC, Intel Xeon)."]}